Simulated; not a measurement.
{"material": "La(111) on V₂C(111) (ζ-Fe₂N structure)", "family": "metal films on conducting carbides and nitrides", "design": {"metal": "La(111)", "substrate": "V2C(111)"}, "interface": "La(111) on V₂C(111) (ζ-Fe₂N structure)", "metal_structure": "fcc", "model": "A clean film on a clean face, at 0 K. It is strained to a common cell with at least six of its atoms to a layer, and never to a smaller one or a multiple of that, even where the two lattices match, so it usually meets the face at many different sites. The work of adhesion is the work to part them, or twice the metal's surface energy if that is less. The contact angle follows from it by the Young–Dupré equation.", "method": "r²SCAN+rVV10 with PAW at 450 eV, in the DFT code. The learned potential PET-MAD searched for the face's reconstruction and the film's placing, and DFT relaxed the lowest that it found, with the ceramic's lower half held and the film's outer layers rigid. There is no dipole correction. Each material's crystal and surface energy, and an insulator's band edges, were calculated once beforehand, and aren't among this design's timed runs.", "check_against_measurements": {"summary": "The work of adhesion was compared with published wetting, mostly read at second hand (Samsonov 1980, Xiao 1996, Nicholas 1998, Frage 2002, and others). Nearly all is of liquid drops, whose works were divided by 0.78, the median ratio of the liquids' measured tensions to the calculated surface energies. Only six pairs on these crystals were scored, too few for a verdict. Changes between Ag, Cu, Co and Ni on TiN were 0.89 J/m² off, against 1.68 for predicting none. The one change of substrate was 2.7 J/m² off, against a single doubtful angle for Co on ZrN, so the least change is supported only for a change of metal. On TiN and TiC, Ag, Cu, Co and Sn came out 0.5 to 1.2 J/m² too high. Pairs that reacted in the laboratory or were disputed were left out, though some are allowed here, such as Co on TiC. The angle was not scored, and the height is unchecked. Those six are all on the rock salt structure. Two that were found later, Cu on Mo₂C and Ag on Ti₂SnC, were missed by 0.1 and 0.2 J/m². The second was calculated to wet fully, so its value is just twice silver's surface energy. The other structures are unchecked, as are films of Sb, Bi and compounds.", "properties": {"work of adhesion": {"bar": "missed, with an error in a change of 1.30 J/m² where at most 0.45 was allowed, on 4 independent changes where 8 were needed", "least_change_taken_as_resolved": "1.5 J/m²"}}}, "caution": "Some of these results are doubtful; see the notes after them.", "work_of_adhesion_J_per_m2": 1.7, "work_to_part_J_per_m2": 2.92, "work_to_part_before_sides_relax_J_per_m2": 3.45, "work_to_part_by_PET_MAD_J_per_m2": 2.57, "given_back_as_sides_relax_J_per_m2": {"film": 0.43, "ceramic": 0.11}, "contact_angle_degrees": 0, "metal_surface_energy_J_per_m2": 0.85, "ceramic_surface_energy_mean_of_both_faces_J_per_m2": 3.33, "first_layer_above_highest_ceramic_atom_angstrom": 1.67, "first_layer_to_nearest_ceramic_atom": {"La–V": {"least_angstrom": 2.89, "mean_angstrom": 3.04, "film_atoms": 11, "film_atoms_near_the_least": 11, "near_means_within_angstrom": 0.35}, "La–C": {"least_angstrom": 2.57, "mean_angstrom": 2.87, "film_atoms": 11, "film_atoms_near_the_least": 9, "near_means_within_angstrom": 0.35}}, "in_the_top_angstrom_of_a_cell_of_the_bare_face": "3 V and 2 C", "area_angstrom2": 133.8, "film_principal_strains": [0.0582, -0.0298], "angle_as_laid_between_film_shortest_in_plane_bond_and_face_shortest_repeat_degrees": 27.6, "k_mesh": [4, 2, 1], "crystals": ["V₂C is indexed in Pbcn, with a = 4.503 Å, b = 5.727 Å, c = 4.994 Å, as DFT relaxed it. It started from the Crystallography Open Database's entry 1533881, which PET-MAD relaxed first."], "structure_relaxed_by_PET_MAD": {"cell_angstrom": [[6.724, 0.0, 0.0], [-2.322, 19.897, 0.0], [0.0, 0.0, 29.734]], "elements": ["V", "V", "V", "V", "V", "V", "V", "V", "V", "C", "C", "C", "C", "C", "C", "V", "V", "V", "V", "V", "V", "C", "C", "C", "C", "C", "C", "V", "V", "V", "V", "V", "V", "V", "V", "V", "V", "V", "V", "V", "V", "V", "V", "V", "V", "C", "C", "C", "C", "C", "C", "V", "V", "V", "V", "V", "V", "C", "C", "C", "C", "C", "C", "V", "V", "V", "V", "V", "V", "V", "V", "V", "V", "V", "V", "V", "V", "V", "V", "V", "V", "C", "C", "C", "C", "C", "C", "V", "V", "V", "V", "V", "V", "C", "C", "C", "C", "C", "C", "V", "V", "V", "V", "V", "V", "V", "V", "V", "La", "La", "La", "La", "La", "La", "La", "La", "La", "La", "La", "La", "La", "La", "La", "La", "La", "La", "La", "La", "La", "La", "La", "La", "La", "La", "La", "La", "La", "La", "La", "La", "La", "La", "La", "La", "La", "La", "La", "La", "La", "La", "La", "La"], "positions_angstrom": [[2.548, 0.775, 5.5], [-0.468, 7.407, 5.5], [3.241, 14.039, 5.5], [5.268, 0.414, 6.039], [2.252, 7.047, 6.039], [-0.764, 13.679, 6.039], [4.353, 5.203, 6.28], [1.338, 11.836, 6.28], [-1.678, 18.468, 6.28], [2.402, 5.074, 6.149], [-0.614, 11.706, 6.149], [3.095, 18.338, 6.149], [3.93, 1.931, 6.113], [0.915, 8.563, 6.113], [4.624, 15.196, 6.113], [0.477, 4.966, 6.545], [4.186, 11.598, 6.545], [1.171, 18.23, 6.545], [2.511, 3.2, 6.836], [-0.505, 9.832, 6.836], [3.204, 16.465, 6.836], [0.526, 3.021, 6.844], [4.234, 9.653, 6.844], [1.219, 16.285, 6.844], [5.784, 6.359, 6.992], [2.768, 12.991, 6.992], [-0.247, 19.623, 6.992], [5.3, 2.971, 7.198], [2.284, 9.604, 7.198], [-0.731, 16.236, 7.198], [0.631, 1.109, 7.429], [4.34, 7.741, 7.429], [1.325, 14.373, 7.429], [3.469, 0.838, 7.928], [0.453, 7.47, 7.928], [4.162, 14.103, 7.928], [2.506, 5.711, 8.219], [-0.509, 12.343, 8.219], [3.199, 18.975, 8.219], [5.359, 5.434, 8.692], [2.343, 12.066, 8.692], [-0.672, 18.699, 8.692], [0.711, 3.531, 8.929], [4.42, 10.163, 8.929], [1.404, 16.796, 8.929], [5.45, 3.458, 9.151], [2.435, 10.09, 9.151], [-0.58, 16.723, 9.151], [0.234, 0.142, 9.151], [3.943, 6.774, 9.151], [0.927, 13.407, 9.151], [3.465, 3.301, 9.323], [0.45, 9.933, 9.323], [4.159, 16.565, 9.323], [5.569, 1.532, 9.71], [2.553, 8.168, 9.705], [-0.462, 14.797, 9.708], [2.091, 4.669, 9.87], [-0.925, 11.295, 9.893], [2.783, 17.936, 9.876], [3.59, 1.372, 9.898], [0.572, 8.003, 9.885], [4.282, 14.63, 9.893], [1.616, 1.276, 10.133], [5.318, 7.912, 10.115], [2.304, 14.536, 10.139], [0.699, 6.033, 10.338], [4.411, 12.653, 10.358], [1.386, 19.296, 10.346], [3.483, 5.77, 10.806], [0.471, 12.398, 10.825], [4.186, 19.028, 10.808], [5.576, 3.97, 11.09], [2.524, 10.638, 11.095], [-0.471, 17.248, 11.091], [1.652, 3.735, 11.587], [5.377, 10.355, 11.646], [2.339, 16.996, 11.592], [3.731, 1.848, 11.878], [0.698, 8.462, 11.864], [4.415, 15.097, 11.867], [0.216, 5.079, 12.015], [3.927, 11.734, 12.044], [0.913, 18.363, 12.026], [1.749, 1.804, 12.148], [5.442, 8.41, 12.124], [2.437, 15.068, 12.161], [-0.226, 1.632, 12.297], [3.464, 8.258, 12.24], [0.462, 14.884, 12.312], [5.473, 6.415, 12.392], [2.494, 13.099, 12.446], [-0.502, 19.732, 12.487], [5.108, 2.993, 12.839], [2.039, 9.61, 12.816], [-0.972, 16.225, 12.841], [3.535, 6.392, 12.9], [0.538, 12.985, 12.895], [4.26, 19.634, 12.844], [1.56, 6.272, 12.875], [-1.432, 12.874, 12.992], [2.307, 19.503, 12.92], [3.704, 4.394, 12.988], [0.61, 10.982, 13.12], [4.361, 17.638, 13.049], [-0.382, 4.302, 13.682], [3.45, 10.705, 13.598], [0.324, 17.458, 13.623], [9.258, 15.727, 14.77], [5.607, 15.323, 15.311], [8.295, 19.09, 15.878], [4.884, 19.274, 15.4], [2.525, 22.163, 15.324], [6.164, 22.313, 14.718], [3.344, 28.019, 14.769], [7.527, 25.663, 15.494], [3.025, 31.394, 15.825], [6.311, 28.683, 15.298], [6.112, 32.546, 15.356], [3.609, 16.684, 18.437], [7.192, 14.512, 18.258], [4.035, 20.489, 18.392], [6.856, 17.768, 18.372], [4.338, 24.206, 17.524], [7.182, 21.737, 18.286], [4.551, 27.244, 18.401], [7.843, 25.501, 18.568], [4.788, 30.741, 18.472], [1.348, 29.163, 17.995], [1.43, 32.912, 18.488], [5.434, 17.898, 21.214], [1.977, 16.089, 21.214], [5.623, 21.516, 21.214], [2.166, 19.707, 21.214], [5.812, 25.133, 21.214], [2.355, 23.324, 21.214], [6.001, 28.751, 21.214], [2.544, 26.942, 21.214], [6.19, 32.368, 21.214], [2.733, 30.56, 21.214], [2.922, 34.177, 21.214], [7.675, 17.898, 24.234], [4.218, 16.089, 24.234], [7.864, 21.516, 24.234], [4.407, 19.707, 24.234], [1.329, 25.133, 24.234], [4.596, 23.324, 24.234], [1.518, 28.751, 24.234], [4.785, 26.942, 24.234], [1.707, 32.368, 24.234], [4.975, 30.56, 24.234], [5.164, 34.177, 24.234]]}, "structure_relaxed_by_DFT": {"cell_angstrom": [[6.724, 0.0, 0.0], [-2.322, 19.897, 0.0], [0.0, 0.0, 29.734]], "elements": ["V", "V", "V", "V", "V", "V", "V", "V", "V", "C", "C", "C", "C", "C", "C", "V", "V", "V", "V", "V", "V", "C", "C", "C", "C", "C", "C", "V", "V", "V", "V", "V", "V", "V", "V", "V", "V", "V", "V", "V", "V", "V", "V", "V", "V", "C", "C", "C", "C", "C", "C", "V", "V", "V", "V", "V", "V", "C", "C", "C", "C", "C", "C", "V", "V", "V", "V", "V", "V", "V", "V", "V", "V", "V", "V", "V", "V", "V", "V", "V", "V", "C", "C", "C", "C", "C", "C", "V", "V", "V", "V", "V", "V", "C", "C", "C", "C", "C", "C", "V", "V", "V", "V", "V", "V", "V", "V", "V", "La", "La", "La", "La", "La", "La", "La", "La", "La", "La", "La", "La", "La", "La", "La", "La", "La", "La", "La", "La", "La", "La", "La", "La", "La", "La", "La", "La", "La", "La", "La", "La", "La", "La", "La", "La", "La", "La", "La", "La", "La", "La", "La", "La"], "positions_angstrom": [[2.548, 0.775, 5.5], [-0.468, 7.407, 5.5], [3.241, 14.039, 5.5], [5.268, 0.414, 6.039], [2.252, 7.047, 6.039], [-0.764, 13.679, 6.039], [4.353, 5.203, 6.28], [1.338, 11.836, 6.28], [-1.678, 18.468, 6.28], [2.402, 5.074, 6.149], [-0.614, 11.706, 6.149], [3.095, 18.338, 6.149], [3.93, 1.931, 6.113], [0.915, 8.563, 6.113], [4.624, 15.196, 6.113], [0.477, 4.966, 6.545], [4.186, 11.598, 6.545], [1.171, 18.23, 6.545], [2.511, 3.2, 6.836], [-0.505, 9.832, 6.836], [3.204, 16.465, 6.836], [0.526, 3.021, 6.844], [4.234, 9.653, 6.844], [1.219, 16.285, 6.844], [5.784, 6.359, 6.992], [2.768, 12.991, 6.992], [-0.247, 19.623, 6.992], [5.3, 2.971, 7.198], [2.284, 9.604, 7.198], [-0.731, 16.236, 7.198], [0.631, 1.109, 7.429], [4.34, 7.741, 7.429], [1.325, 14.373, 7.429], [3.469, 0.838, 7.928], [0.453, 7.47, 7.928], [4.162, 14.103, 7.928], [2.506, 5.711, 8.219], [-0.509, 12.343, 8.219], [3.199, 18.975, 8.219], [5.359, 5.434, 8.692], [2.343, 12.066, 8.692], [-0.672, 18.699, 8.692], [0.711, 3.531, 8.929], [4.42, 10.163, 8.929], [1.404, 16.796, 8.929], [5.45, 3.458, 9.151], [2.435, 10.09, 9.151], [-0.58, 16.723, 9.151], [0.234, 0.142, 9.151], [3.943, 6.774, 9.151], [0.927, 13.407, 9.151], [3.465, 3.301, 9.323], [0.45, 9.933, 9.323], [4.159, 16.565, 9.323], [5.581, 1.535, 9.684], [2.553, 8.168, 9.688], [-0.454, 14.799, 9.683], [2.093, 4.685, 9.868], [-0.924, 11.311, 9.875], [2.799, 17.943, 9.872], [3.601, 1.376, 9.874], [0.574, 8.013, 9.878], [4.296, 14.637, 9.876], [1.609, 1.294, 10.102], [5.308, 7.932, 10.088], [2.307, 14.562, 10.085], [0.677, 6.038, 10.31], [4.386, 12.661, 10.327], [1.387, 19.294, 10.311], [3.512, 5.76, 10.801], [0.496, 12.383, 10.806], [4.22, 19.028, 10.816], [5.595, 3.973, 11.073], [2.548, 10.62, 11.082], [-0.441, 17.246, 11.083], [1.636, 3.739, 11.552], [5.352, 10.352, 11.569], [2.371, 16.993, 11.572], [3.746, 1.829, 11.818], [0.691, 8.458, 11.837], [4.437, 15.1, 11.829], [0.224, 5.107, 12.005], [3.942, 11.706, 12.032], [0.946, 18.358, 12.012], [1.789, 1.82, 12.132], [5.438, 8.412, 12.106], [2.465, 15.045, 12.098], [-0.19, 1.628, 12.262], [3.454, 8.237, 12.239], [0.49, 14.883, 12.249], [5.512, 6.449, 12.441], [2.54, 13.089, 12.469], [-0.452, 19.752, 12.401], [5.085, 2.929, 12.819], [2.021, 9.574, 12.823], [-0.948, 16.21, 12.831], [3.565, 6.371, 12.907], [0.576, 13.003, 12.868], [4.324, 19.657, 12.929], [1.609, 6.136, 12.976], [-1.381, 12.821, 12.923], [2.375, 19.398, 12.937], [3.717, 4.362, 12.918], [0.629, 10.987, 13.015], [4.401, 17.636, 13.017], [-0.355, 4.175, 13.597], [3.379, 10.708, 13.59], [0.435, 17.361, 13.577], [9.44, 15.451, 14.668], [5.737, 15.472, 15.314], [8.979, 18.33, 16.058], [5.426, 19.266, 15.366], [2.619, 21.85, 15.188], [6.201, 22.49, 14.701], [3.304, 28.628, 14.684], [8.102, 25.792, 15.476], [2.489, 31.901, 15.878], [6.34, 28.553, 15.25], [5.696, 32.482, 15.35], [3.874, 16.996, 18.572], [7.273, 15.215, 18.423], [3.967, 20.871, 18.493], [7.103, 18.858, 18.661], [4.523, 24.922, 16.749], [7.195, 22.403, 18.316], [4.614, 27.752, 18.591], [7.997, 25.931, 18.642], [4.911, 31.24, 18.521], [1.462, 29.568, 18.222], [1.44, 33.369, 18.54], [5.974, 17.227, 21.43], [2.517, 15.419, 21.43], [6.163, 20.845, 21.43], [2.706, 19.036, 21.43], [6.352, 24.463, 21.43], [2.895, 22.654, 21.43], [6.541, 28.08, 21.43], [3.084, 26.271, 21.43], [6.73, 31.698, 21.43], [3.274, 29.889, 21.43], [3.463, 33.506, 21.43], [8.215, 17.227, 24.45], [4.758, 15.419, 24.45], [8.404, 20.845, 24.45], [4.948, 19.036, 24.45], [1.869, 24.463, 24.45], [5.137, 22.654, 24.45], [2.058, 28.08, 24.45], [5.326, 26.271, 24.45], [2.247, 31.698, 24.45], [5.515, 29.889, 24.45], [5.704, 33.506, 24.45]]}, "work_of_adhesion_is_capped": "The calculated work to part is larger than the metal's own work of cohesion, so the work of adhesion is the latter. The work to part is the interface's, and a margin of under about 0.1 J/m² doesn't settle which would break first.", "notes_on_the_results": {"warnings": ["The first layer's atoms have moved sideways against one another by 1.3 Å in rms, so that layer has turned or rearranged under the rest of the film, and the results are for that structure. In PET-MAD this placing takes 2.57 J/m² to part, against a median of 2.54 for all 16.", "Relaxed from where they part, the two sides would give 3.02 J/m². The work to part is less, since a side lies lower when it's relaxed as it was first made."]}, "run_times": ["search of a film's placings with PET-MAD (152 atoms): 138 s on 16 vCPUs (AMD EPYC).", "r²SCAN+rVV10 relaxation of a slab, 6 runs (44 to 152 atoms): 109 to 4,908 s each on 16 vCPUs (AMD EPYC, Intel Xeon)."]}